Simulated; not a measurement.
{"formula": "K2CaNpF8", "space_group": "I-4m2", "property": "relaxed structure and formation energy", "method": {"name": "r²SCAN+U (U = 1 eV on Np)", "program": "dft", "known_error": "On 18 oxides and halides of Np and Pu in our tests, each left out of the fit of its elements' energies, it missed measured formation enthalpies by 0.04 eV per atom on average, but, partly against estimated enthalpies, it put some halides 0.05 to 0.27 too low."}, "notes": ["A learned potential took the relaxation's first steps, and DFT finished it. No distortion of lower symmetry was looked for, except any that an order of spins or orbitals brings, so the crystal may be unstable against one.", "The values with spin–orbit coupling rest on a further run, with no atom moved and the spins started along c. All the others leave it out.", "The hull is built from a list of measured and predicted phases of these elements, in the same method. Most of those were relaxed by a learned potential and then loosely by DFT, which in a few left the potential's cell as it was.", "The energies of the metals with a U, and of O₂, F₂ and Cl₂, each have a shift that is fitted to measured formation enthalpies.", "In our tests on halides, partly against estimated enthalpies, the method favoured trivalent Np too much, by up to 0.25 eV per atom, which bears on the energy above the hull.", "A label such as K1 counts that element's sites, in the structure's order.", "The formation energy is relative to bcc K, fcc Ca, Np's fitted energy and F₂'s fitted energy.", "Our list of phases has no other structure of this formula, so none was compared.", "The moments on neptunium are the spins alone, without the orbital moment, which opposes the spin and is usually as large or larger. The real moments on neptunium, and their order, may be quite different, or they may vanish.", "Neptunium has no stable isotope, so this crystal is radioactive.", "The formation energy isn't corrected for spin–orbit coupling.", "In our tests on NpO₂ and PuO₂, the gap in r²SCAN+U was 0.9 to 1.4 eV too narrow (against the measured gaps in McCleskey et al., J. Appl. Phys. 113, 013515, 2013).", "With spin–orbit coupling a gap in r²SCAN+U is usually too narrow, so it needn't be nearer the real one than the gap without.", "r²SCAN+U can choose the wrong magnetic order, or give one to a crystal that really has none."], "caution": "Some of these results are doubtful; see the notes after them.", "values": {"formation_energy_eV_per_atom": -3.765, "energy_above_hull_meV_per_atom": 28, "band_gap_eV": 2.62, "gap_is_direct": false, "least_direct_gap_eV": 2.65, "density_g_per_cm3": 4.51, "volume_Å3_per_atom": 15.56, "magnetic_order": "ferromagnetic", "kind_of_order_is_decided_in_this_method": false, "net_moment_μB_per_formula_unit": 3.0, "band_gap_with_spin_orbit_eV": 2.39, "dimensions_of_bonding": 3, "is_polar": false, "nearest_neighbours_Å": {"Np–F": 2.29, "Ca–F": 2.42, "K–F": 2.6}, "neighbours": {"K1": "8 F at 2.60 Å [KF₈ cube]", "K2": "8 F at 2.63 Å [KF₈ cube]", "Ca": "8 F at 2.42 Å [CaF₈ cube]", "Np": "8 F at 2.29 Å [NpF₈ cube]", "F": "1 Np at 2.29 Å, 1 Ca at 2.42 Å and 2 K at 2.60 and 2.63 Å"}, "lowest_mixture_of_other_formulas": [{"formula": "K2NpF6", "space_group": "Immm", "share_of_atoms": 0.75, "formation_energy_eV_per_atom": -3.639, "structure_is_by_analogy": true}, {"formula": "CaF2", "space_group": "Fm-3m", "share_of_atoms": 0.25, "formation_energy_eV_per_atom": -4.259, "structure_is_from": "the Materials Project"}], "energy_above_that_mixture_meV_per_atom": 28}, "structure": {"cell": {"a": 5.834, "c": 10.975}, "sites": [["K", "2a", 0, 0, 0], ["K", "2c", 0, 0.5, 0.25], ["Ca", "2b", 0, 0, 0.5], ["Np", "2d", 0, 0.5, 0.75], ["F", "16j", 0.2115, 0.261, 0.6288]], "relaxed_in": "r²SCAN+U (U = 1 eV on Np)", "before_relaxation": {"source": "a calculated one from the Alexandria database", "space_group": "I-4m2", "cell": {"a": 5.911, "c": 11.093}, "sites": [["K", "2a", 0, 0, 0], ["K", "2c", 0, 0.5, 0.25], ["Ca", "2b", 0, 0, 0.5], ["Np", "2d", 0, 0.5, 0.75], ["F", "16j", 0.2099, 0.2627, 0.6294]]}}, "notes_on_the_results": {"notes": ["The lowest orders that were compared lie within 1 meV per magnetic atom of each other, so in this method the crystal would order only below about 10 K, if at all, unless other pairs of spins couple more strongly.", "Through its 8 F, Ca shares edges with 4 Np. Through its 8 F, Np shares edges with 4 Ca. That count leaves out K.", "The magnetic order is undecided, since the lowest states are too close to rank with confidence.", "Occupations of the f shells' natural orbitals, out of 1 for each spin, with U = 1 eV on Np: Np, majority 1.00 × 3, 0.11, 0.06 × 3 and minority 0.10, 0.05 × 3, 0.03 × 3. These 5f orbitals are found without spin–orbit coupling, which would mix them, so the real states are combinations of them.", "The electrons with a U may settle in several states, and this is the lowest that a search found in this cell.", "The band gap is indirect, from the zone-boundary point k = (0.5, 0.5, 0) to the zone-boundary point k = (0, 0, 1). Both edges of the gap belong to the majority spin. The least direct gap within one spin lies at the zone-boundary point k = (0.5, 0.5, 0). Here k is in the reciprocal axes of the conventional cell."]}, "run_times": {"relaxation_and_ground_state": ["The learned potential PET-OMat, first guess at the structure, which DFT may not use (12 atoms): 12 s on 4 vCPUs (Intel Xeon).", "r²SCAN+U single point, 10 runs: from 10 s (12 atoms, 32 k-points, spin-polarised, light settings) to 71 s (24 atoms, 32 k-points, spin-polarised, light settings) on 4 vCPUs (Intel Xeon), summing to 5.4 min.", "r²SCAN+U single point, 2 runs (24 atoms, spin-polarised): 19 s (32 k-points, light settings) and 29 s (100 k-points) on 16 vCPUs (Intel Xeon).", "r²SCAN+U search for the lowest filling of the orbitals, 2 runs (12 atoms, 16 k-points, spin-polarised, light settings): 8 to 18 s each on 4 vCPUs (Intel Xeon).", "r²SCAN+U relaxation (12 atoms, 75 k-points, spin-polarised, 5 steps): 35 s on 16 vCPUs (Intel Xeon).", "r²SCAN+U single point with band energies (12 atoms, 200 k-points, bands at 40 k-points, spin-polarised): 25 s on 16 vCPUs (Intel Xeon).", "r²SCAN+U single point with band energies, 2 runs (12 atoms, spin-polarised): 46 s (32 k-points, bands at 11 k-points) and 87 s (200 k-points, bands at 8 k-points) on 4 vCPUs (Intel Xeon).", "r²SCAN+U+SOC single point with band energies (12 atoms, 32 k-points, bands at 11 k-points): 2.0 min on 4 vCPUs (Intel Xeon).", "r²SCAN+U+SOC single point with band energies (12 atoms, 32 k-points, with a search for the band edges over many further k-points): 82 s on 16 vCPUs (Intel Xeon).", "Together these used 92 vCPU-minutes."]}}